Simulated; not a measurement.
{"formula": "Sc6MgAl3", "space_group": "P2_1/m", "property": "altermagnetism and spin splitting", "method": {"name": "r²SCAN", "program": "dft", "known_error": "Its classing of a given order agreed with a second analysis for all 137 antiferromagnets in our tests, so it is as sure as the calculated order and structure."}, "caution": "The crystal's structure or ground state is in some doubt; see the notes after the results.", "structure": {"cell": {"a": 8.494, "b": 4.914, "c": 10.715, "beta": 109.15}, "sites": [["Sc", "2e", 0.0441, 0.25, 0.4204], ["Sc", "2e", 0.2309, 0.25, 0.0048], ["Sc", "2e", 0.361, 0.25, 0.3295], ["Sc", "2e", 0.4084, 0.25, 0.6198], ["Sc", "2e", 0.6682, 0.25, 0.2192], ["Sc", "2e", 0.843, 0.25, 0.8244], ["Mg", "2e", 0.54, 0.25, 0.9131], ["Al", "2e", 0.1226, 0.25, 0.7173], ["Al", "2e", 0.7273, 0.25, 0.5277], ["Al", "2e", 0.9603, 0.25, 0.1256]], "relaxed_in": "r²SCAN", "starting_structure": "a calculated one from the Alexandria database"}, "values": {"is_altermagnet": false, "largest_spin_moment_within_a_sphere_μB": 0.3}, "ground_state": {"method": "r²SCAN", "program": "dft", "energy_above_hull_meV_per_atom": 52, "magnetic_order": "antiferromagnetic", "kind_of_order_is_decided_in_this_method": false}, "notes_on_the_results": {"notes": ["In the calculated order, spins are parallel out to 4.91 Å, and opposed in all of the Sc5–Sc5 pairs at 5.24 Å and in none of the Sc1–Sc4 pairs at 5.40 Å. An element's sites are numbered as they come in the structure. The real crystal's pattern can be another.", "It isn't an altermagnet, since a translation takes one spin's atoms to the other's, which makes the two spins' bands the same at every k-point. None of the orders that were searched is one.", "The remaining notes are on the crystal's structure and ground state.", "The magnetic order is undecided, since the lowest states are too close to rank with confidence. DFT often gives a metal weak moments that the real one lacks, so this one's may not be real."]}}